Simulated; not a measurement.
{"formula": "C14H7N3O6", "space_group": "P2/c", "property": "band gap", "method": {"name": "HSE06, without phonons or spin–orbit coupling, but for the values that name the coupling", "program": "dft", "known_error": ""}, "notes": ["Coordinates of k are in the reciprocal axes of the conventional cell."], "structure": {"cell": {"a": 5.013, "b": 12.492, "c": 10.428, "beta": 106.83}, "sites": [["C", "2e", 0, 0.0124, 0.25], ["C", "2e", 0, 0.7894, 0.25], ["C", "4g", 0.0823, 0.49, 0.2063], ["C", "4g", 0.0844, 0.3003, 0.2074], ["C", "4g", 0.1458, 0.1882, 0.181], ["C", "4g", 0.1692, 0.3944, 0.1617], ["C", "4g", 0.2281, 0.1529, 0.8238], ["C", "4g", 0.2354, 0.042, 0.8246], ["H", "2e", 0, 0.7031, 0.25], ["H", "4g", 0.1475, 0.435, 0.6724], ["H", "4g", 0.2989, 0.3939, 0.0946], ["H", "4g", 0.4183, -0.0016, 0.8811], ["O", "4g", 0.29, 0.1528, 0.1159], ["O", "4g", 0.3193, 0.1596, 0.5406], ["O", "4g", 0.4608, 0.3097, 0.9044], ["N", "2e", 0, 0.1254, 0.25], ["N", "4g", 0.4742, 0.2118, 0.9024]], "relaxed_in": "r²SCAN+rVV10", "starting_structure": "a measured one from the Crystallography Open Database"}, "values": {"band_gap_eV": 3.14, "gap_type": "indirect", "valence_top_at": "zone-boundary point k = (0.5, 0.5, 0)", "conduction_bottom_at": "zone-boundary point k = (0, 0.5, 0)", "least_direct_gap_eV": 3.33, "least_direct_gap_at": "Γ", "band_gap_with_spin_orbit_eV": 3.14}, "ground_state": {"method": "r²SCAN+rVV10", "program": "dft", "energy_above_hull_meV_per_atom": 435, "band_gap_eV": 2.35, "magnetic_order": "none"}, "notes_on_the_results": {"notes": ["Spin–orbit coupling doesn't change the gap in r²SCAN on this structure, and so is taken not to change HSE06's."]}, "run_times": {"this_property": ["HSE06 single point with band energies (60 atoms, 20 k-points, bands at 8 k-points): 72 s on 32 vCPUs (Intel Xeon).", "r²SCAN single point, 2 runs (60 atoms): 5 s (20 k-points) and 10 s (81 k-points) on 16 vCPUs (AMD EPYC).", "r²SCAN single point with band energies, 2 runs (60 atoms, 20 k-points): 11 s (bands at 31 k-points) and 14 s (bands at 60 k-points) on 16 vCPUs (AMD EPYC).", "r²SCAN+SOC single point with band energies (60 atoms, 20 k-points, with a search for the band edges over many further k-points): 40 s on 16 vCPUs (Intel Xeon).", "Together these used 60 vCPU-minutes.", "Of these, the runs added for a study of the band edges with spin–orbit coupling (methods run: r²SCAN, r²SCAN+SOC) used 21 vCPU-minutes.", "A calculation may also rest on runs that weren't added for it."]}}